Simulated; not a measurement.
{"formula": "Cu2TiSe3", "space_group": "C2/m", "property": "refractive index and optical absorption", "method": {"name": "r²SCAN by independent particles, moved to HSE06's gap, without excitons, local fields, phonons or spin–orbit coupling", "program": "dft", "known_error": "In our tests on 54 crystals with direct gaps over 1.2 eV, it missed the refractive index measured below the gap by 3% on average, while Abbe numbers were about a quarter too high, and absorption near the edge was often only half the measured."}, "notes": ["The onsets share the error of HSE06's gap. In our tests on nine compounds of Cu with an early transition metal, HSE06 was usually too wide, by 0.3 eV on average, and in two such oxides of Ag it was within 0.25.", "Coordinates of k are in the reciprocal axes of the conventional cell.", "The remaining notes are on the crystal's structure and ground state.", "r²SCAN puts Cu's and Ag's filled d levels too high, so such a compound's gap is typically 0.6 to 1.1 eV too narrow, and can close."], "caution": "Some of these results are doubtful; see the notes after them.", "structure": {"cell": {"a": 18.724, "b": 3.758, "c": 6.691, "beta": 95.09}, "sites": [["Cu", "4i", 0.0418, 0, 0.1635], ["Cu", "4i", 0.2898, 0, 0.5626], ["Ti", "4i", 0.3532, 0, 0.9427], ["Se", "4i", 0.0901, 0, 0.8431], ["Se", "4i", 0.2448, 0, 0.2107], ["Se", "4i", 0.4172, 0, 0.6409]], "relaxed_in": "r²SCAN", "starting_structure": "a calculated one, made by putting other elements into a structure from the Materials Project or the Crystallography Open Database and relaxing it with the learned potential PET-OMat"}, "values": {"refractive_index_at_long_wavelengths": 3.61, "electronic_permittivity": 13.1, "refractive_index_at_589_nm": 3.95, "refractive_index_at_589_nm_by_polarisation": {"at 18° from c": 3.8, "along b": 3.84, "at 13° from a": 4.23}, "birefringence_at_long_wavelengths": 0.397, "birefringence_at_589_nm": 0.43, "abbe_number": null, "onset_of_direct_absorption_at_1_per_μm_eV": 1.02, "onset_above_band_gap_eV": 0.18, "onset_of_direct_absorption_at_10_per_μm_eV": 1.32, "direct_absorption_at_589_nm_per_μm": 33, "efficiency_of_an_ideal_solar_cell_0.5_μm_thick_by_direct_absorption_percent": 23.8}, "ground_state": {"method": "r²SCAN", "program": "dft", "energy_above_hull_meV_per_atom": 0, "magnetic_order": "none"}, "notes_on_the_results": {"notes": ["Every transition is moved up by 0.55 eV, which makes the least direct gap 1.02 eV, as in HSE06. The band gap in HSE06 is 0.84 eV, and without phonons nothing is absorbed between the two.", "The transition across r²SCAN's least direct gap, at a point near k = (0.35, 0, 0.14), is weak: its Kane energy 2|p|²/m is 0.42 eV, as a mean over polarisations. The first transition at that point whose mean Kane energy is 1 eV or more lies 2.40 eV higher.", "Some polarisation reaches 1 per μm at 1.02 eV, and at 1.18 eV all of them do, a spread of 0.16 eV. The first polarisation lies along b and the last at 12° from c, 90° apart.", "Up to 8 eV, the mean ε₂, smoothed, has peaks of 12 at 2.4 eV, 11 at 3.4 eV and 7.1 at 6.1 eV.", "Light of 589 nm lies above the direct gap, so the index there is the real part of a complex one, which we haven't tested and which can change fast with the wavelength. The mean index doesn't rise from 656 nm to 486, where it is 3.96 and 3.38, so it has no Abbe number.", "Sunlight (AM1.5G) offers 52.5 mA/cm² above the band gap of 0.84 eV, of which a film 500 nm thick on a mirror, with no reflection at its front, absorbs 47.0 by direct transitions. With only the radiative loss of a perfect absorber with that gap, a film's efficiency would be 23.8%. That is as uncertain as the absorption near the edge.", "The shift exceeds the gap that it corrects, so the strength of the absorption near the edge is uncertain."]}, "run_times": {"this_property": ["HSE06 single point with band energies (12 atoms, 80 k-points, bands at 6 k-points): 57 s on 16 vCPUs (AMD EPYC).", "HSE06 single point (12 atoms, 80 k-points): 3.2 min on 16 vCPUs (AMD EPYC).", "r²SCAN single point with independent-particle optics, 2 runs (12 atoms, 144 k-points): 48 s (1 k-point for the optics, 25 empty bands) and 24 min (56 empty bands) on 4 vCPUs (AMD EPYC).", "Together these used 2.8 vCPU-hours."]}}